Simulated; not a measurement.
{"formula": "AsTe3", "space_group": "R-3m", "property": "electric field gradients and quadrupole couplings", "method": {"name": "r²SCAN+rVV10", "program": "dft", "known_error": "In our tests on 74 crystals, 83 quadrupole couplings of various elements lay typically 10% from the measured ones, and within 25% four times in five, though small ones can be far off."}, "notes": ["The gradients are for atoms at rest. Vzz is the tensor's principal value of largest size. A coupling is the size of eQVzz/h, for the isotope's tabulated quadrupole moment Q (Stone, IAEA, INDC(NDS)-0833, 2021). A site's number counts its element's sites in the structure's order.", "Spin–orbit coupling is left out, which can move the gradients at and beside Te. In our tests it moved some heavy elements' by next to nothing, and Bi's in Bi₂Se₃ by over half."], "caution": "Some of these results are doubtful; see the notes after them.", "structure": {"cell": {"a": 4.234, "c": 21.968}, "sites": [["As", "3a", 0, 0, 0], ["Te", "3b", 0, 0, 0.5], ["Te", "6c", 0, 0, 0.2584]], "relaxed_in": "r²SCAN+rVV10", "starting_structure": "a calculated one from the Alexandria database"}, "values": {"sites": {"As": {"Vzz_1e21_V_per_m2": -0.88, "asymmetry": 0.01, "Vzz_axis": "along c", "isotope": "75As", "quadrupole_coupling_size_MHz": 6.62, "highest_NQR_line_MHz": 3.31}, "Te1": {"Vzz_1e21_V_per_m2": 15.5, "asymmetry": 0.0}, "Te2": {"Vzz_1e21_V_per_m2": 5.4, "asymmetry": 0.0}}}, "ground_state": {"method": "r²SCAN+rVV10", "program": "dft", "energy_above_hull_meV_per_atom": 100, "magnetic_order": "none"}, "notes_on_the_results": {"notes": ["At As, a coarser mesh of k-points changes the gradient by 10%.", "By Löwdin's projections, As's p orbital along the axis of Vzz holds 1.10 electrons, and the two across it 1.09 each on average. These counts move charge from anions to cations, so they compare only between sites with like neighbours, and to about 0.03 electron. In our tests an imbalance of under 0.2 electron followed the gradient poorly.", "At Te1 and Te2, a coarser mesh of k-points may change the gradient by up to a quarter, or by 0.04 × 10²¹ V/m² where it is small.", "The remaining notes are on the crystal's structure and ground state.", "The crystal's relaxation began in space group C2/m with 4 atoms in the primitive cell, and ended within 0.03 Å of the higher symmetry of space group R-3m."]}, "run_times": {"this_property": ["r²SCAN+rVV10 single point with electric field gradients, 2 runs (4 atoms): 17 s (3,610 k-points) and 35 s (8,788 k-points) on 16 vCPUs (AMD EPYC).", "r²SCAN+rVV10 single point (4 atoms, 2,048 k-points): 18 s on 16 vCPUs (AMD EPYC).", "Together these used 19 vCPU-minutes."]}}